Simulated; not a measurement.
{"formula": "Ba3BeZr6Cl18", "space_group": "R-3c", "property": "Bader charges", "method": {"name": "r²SCAN+rVV10, with Bader's analysis of the density", "program": "our DFT code", "known_error": "In our tests on over 100 crystals, our DFT code's and VASP's mean charges of an element differed by 0.01 e in the median, and by about 0.3 e at most, in perchlorates, where our DFT code's match a calculation with all the electrons."}, "notes": ["Sites are numbered by element in the order of the structure's list, and are given only where an element's atoms differ by 0.05 e or more.", "A Bader charge is not an oxidation state: in a salt it's usually smaller, and in an alloy it also counts how the atoms share the space.", "Our own script averages the atoms' charges, and gives any maximum of the density on a bond between two like atoms of a non-metal or metalloid to those atoms.", "The remaining notes are on the crystal's structure and ground state.", "The gap of a halide in r²SCAN+rVV10 is typically 25 to 35% too narrow, by our tests."], "values": {"mean_charges_e": {"Ba": 1.66, "Be": -1.32, "Zr": 1.64, "Cl": -0.75}, "charges_of_unlike_sites_e": {"Cl1": -0.75, "Cl2": -0.78, "Cl3": -0.72}, "mean_basin_volumes_Å3": {"Ba": 27.8, "Be": 13.3, "Zr": 14.4, "Cl": 29.1}}, "structure": {"cell": {"a": 9.693, "c": 52.185}, "sites": [["Ba", "6a", 0, 0, 0.25], ["Ba", "12c", 0, 0, 0.1113], ["Be", "6b", 0, 0, 0], ["Zr", "36f", 0.0164, 0.2053, 0.4746], ["Cl", "36f", 0.0173, 0.2174, 0.5578], ["Cl", "36f", 0.0256, 0.4456, 0.4473], ["Cl", "36f", 0.0979, 0.528, 0.8323]], "relaxed_in": "r²SCAN+rVV10", "starting_structure": "a calculated one from the Materials Project"}, "ground_state": {"method": "r²SCAN+rVV10", "program": "our DFT code", "energy_above_hull_meV_per_atom": 5, "magnetic_order": "none"}, "run_times": {"this_property": ["Our DFT code, r²SCAN+rVV10 single point with Bader charges (56 atoms, 32 k-points): 70 s on 16 vCPUs (AMD EPYC)."]}}